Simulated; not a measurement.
{"film": "amorphous In–Ga–Zn oxide (In:Ga:Zn = 1:4:1)", "defect": "an oxygen vacancy", "method": "Plane-wave PAW DFT in VASP 6.6.1, with the potentials In_d, Ga_d_GW, Zn, O and H, at 450 eV, in a periodic amorphous cell of about 72 metal atoms, made self-consistent at the one k-point (¼, ¼, ¼). Each run begins with a rough one in PBEsol, which in a charged cell gives a BRMIX warning, as it starts from neutral atoms. Every run is a single point at a structure that r²SCAN relaxed in our DFT code, in a cell that a learned potential had quenched. A defect's structure is a minimum from a search about one site. It needn't be the lowest there, nor its charge the stable one. The cell has one defect for about 100 O, and a uniform background cancels any charge. Its O are matched to the perfect film's by the least movement, which also names any vacant site, and a distance from the defect is from the nearest of that site and its H. r²SCAN and LAK are meta-GGAs, and HSE06 is a screened hybrid. A shift is a core electron's binding energy, as XPS sees it, less its element's mean in the perfect cell. An initial-state shift has no hole, and is that of the depth of r²SCAN's 1s level, for the metals too. A shift with the hole comes from the cost in total energy of taking an electron from one atom's O 1s, In 3d, Ga 2p or Zn 2p shell and out of the cell, while the valence electrons relax, without spin, and the atoms and the other core electrons are held. That cost less the 1s level's depth is set against its mean over eight O, or two atoms of that metal, drawn at random from the perfect cell, and the difference is added to the initial-state shift. A defect's cell is aligned with the perfect one on the levels of the half of the atoms that lie furthest from the defect. The atoms described are any hydroxyl's O, the nearest metal to any H on metal and, where electrons are trapped, the nearby metal or pair of metals whose spheres gain most s electrons in r²SCAN. Beside an H, those must also match the metals that hold the electrons in our DFT code. If that leaves no O or no metal, the most changed one is added, which is that within 4 Å whose 1s level the defect moves most, up or down. In, Ga and Zn count as bonded to O within 2.65, 2.35 and 2.5 Å, and to H within 2.45, 2.2 and 2.25, and H to O within 1.3.", "film's_making": "The film is modelled by 8 cubic, periodic and stoichiometric cells of 174 atoms, with no surface and no hydrogen of their own. A learned potential cooled each from a melt, at 10 K/ps from 1,900 to 700 K, at no pressure. r²SCAN relaxed the cells to zero pressure, though a cube keeps a shear stress of about 1 GPa, and aged them: it put a vacancy (neutral, and +2) or a proton at each O, or a hydride beside each metal atom, relaxed, undid that and relaxed again, and kept any form that was over 0.04 eV lower with no O–O or metal–metal bond. A wider search can still find lower ones. A sputtered or ALD film isn't made so, and its structure may differ.", "known_errors": "An initial-state shift can have the wrong sign beside a defect: in our first 450 or so defects, r²SCAN's hole added 0.4 to 1.0 eV at a hydroxyl, and took 0.3 to 1.0 eV from a metal with trapped electrons, 0.2 ± 0.1 from a hydride's metal and 0.1 ± 0.2 from an O beside a vacancy. Beside a charged defect that was alone, with no free carriers, the shifts would be roughly 0.2 eV higher for each positive charge and lower for each negative one, which can be 100% of them, and that isn't added. The few drawn atoms leave the zero of the shifts with a hole unsure by about 0.04 eV, or 8% of a shift of 0.5 eV. In five defects' cells, a cutoff of 600 eV or four k-points moved r²SCAN's shifts by at most 0.01 eV, or 2% of their mean size. Between gases, such shifts were within about 5% of those of PySCF with all electrons, though each metal had only two or three gases. No larger cell was tried, and no second code has repeated a film.", "lab_check": "Against hydroxyls' measured O 1s shifts in eight crystalline hydroxides and oxyhydroxides, r²SCAN's were 14% (0.16 eV) off on average, mostly too small, which passes our bar of 25%. LAK's and HSE06's were 12% off. In amorphous InGaZnO₄, ZnGa₂O₄ and ZnAl₂O₄, seven separations of O 1s from a metal's line, less the same in that metal's own oxide, were 92% (0.23 eV) off in r²SCAN, which misses that bar, though the sources themselves scatter by 0.1 to 0.3 eV. The shifts of metal–metal bonds in GaSe and InSe had the right sign and were 33% too small, but are too few for a test. No shift at a vacancy or a hydride was checked.", "series": "XPS shifts: oxygen vacancies in amorphous In–Ga–Zn oxide (In:Ga:Zn = 1:4:1)", "cell": {"name": "cell 6, site 136", "atoms_with_no_defect": "In12 Ga48 Zn12 O102", "side_Å": 13.08, "film's_density_g/cm³": 5.53}, "charge": "0", "metals_about_the_vacant_site_in_the_perfect_film": "InGaZn", "atoms_within_4_Å_of_the_defect_or_described_below,_by_their_numbers_in_this_cell,_xyz_in_Å": "the vacant site: 0.00 0.00 0.00; Ga 57: -0.02 -1.30 -0.72; In 3: 0.54 -0.37 1.69; O 86: 0.04 0.10 -2.02; Zn 66: 0.28 1.94 -1.55; O 77: 0.32 1.79 1.78; O 112: 1.50 -2.37 -1.12; O 85: -1.31 -2.55 -1.06; O 137: 2.08 2.15 -0.82; O 146: 3.20 -0.13 0.63; Ga 46: -1.16 2.71 1.43; O 109: -1.19 3.06 -0.41; O 104: 2.00 -2.37 1.58; Ga 16: 2.98 -1.87 -0.15; O 130: -2.76 1.83 1.28; Ga 37: 3.33 0.86 -0.94; O 82: -0.32 -0.99 3.47; O 94: -3.52 0.06 -1.10; Zn 71: -3.07 -1.86 -1.09; Ga 23: 0.63 -0.09 -3.76; In 10: -3.07 2.12 -0.90; O 167: 2.14 0.37 3.23; O 103: 3.40 -0.74 -1.83", "about_this_form": ["The perfect film here is a lower form of the cell, to which the search for this defect led, though the drawn atoms are the first form's."], "atoms": [{"line": "O 1s of atom 104", "is": "the most changed O within 4 Å", "neighbours_(and_how_many_O_each_metal_has)": "Zn at 1.93 Å (5 O), Zn at 1.95 Å (4 O), Ga at 2.05 Å (5 O), In at 2.47 Å (4 O)", "from_the_defect_Å": 3.47, "in_the_perfect_film": "Zn at 1.97 Å (4 O), Zn at 2.00 Å (5 O), Ga at 2.06 Å (5 O), In at 2.25 Å (5 O)", "moved_from_there_Å": 0.31, "initial-state_shift_in_r²SCAN_eV": -0.33, "of_which_the_change_from_the_perfect_film_eV": -0.41, "shift_with_the_hole_eV": {"r²SCAN": -0.75, "LAK": -0.79, "HSE06": -0.81}}, {"line": "In 3d of atom 3", "is": "a metal with a share of the trapped electrons", "neighbours": "O at 2.07, 2.18, 2.34 and 2.47 Å; nearest metal Ga at 2.64 Å", "from_the_defect_Å": 1.81, "in_the_perfect_film": "O at 2.05, 2.10, 2.13, 2.25 and 2.25 Å; nearest metal Zn at 3.06 Å", "moved_from_there_Å": 0.31, "s_electrons_gained_in_r²SCAN": 0.14, "initial-state_shift_in_r²SCAN_eV": -0.02, "of_which_the_change_from_the_perfect_film_eV": 0.06, "shift_with_the_hole_eV": {"r²SCAN": -0.49, "LAK": -0.45, "HSE06": -0.57}}, {"line": "Ga 2p of atom 57", "is": "a metal with a share of the trapped electrons", "neighbours": "O at 1.83, 1.90 and 1.91 Å; nearest metal In at 2.64 Å", "from_the_defect_Å": 1.48, "in_the_perfect_film": "O at 1.80, 1.84, 1.86 and 1.87 Å; nearest metal Zn at 2.90 Å", "moved_from_there_Å": 0.56, "s_electrons_gained_in_r²SCAN": 0.08, "initial-state_shift_in_r²SCAN_eV": -0.25, "of_which_the_change_from_the_perfect_film_eV": 0.26, "shift_with_the_hole_eV": {"r²SCAN": -0.74, "LAK": -0.79, "HSE06": -0.78}}], "other_atoms_within_4_Å": {"columns": "the atom (and its neighbours), its distance from the defect in Å, its initial-state shift in r²SCAN, and the change in that from the perfect film, in eV", "rows": ["O 86 (Ga2Zn) 2.02 0.16 0.27", "Zn 66 (4 O, was 5 O) 2.50 0.30 0.23", "O 77 (InGaZn) 2.55 -0.33 0.10", "O 112 (InGa2) 3.02 -0.31 -0.27", "O 85 (InGaZn) 3.06 -0.74 -0.08", "O 137 (Ga2Zn) 3.11 0.08 0.05", "O 146 (Ga3) 3.26 0.21 -0.12", "Ga 46 (4 O) 3.28 -0.04 0.08", "O 109 (InGa2Zn) 3.31 0.65 0.13", "Ga 16 (5 O) 3.53 0.15 -0.14", "O 130 (InGa2) 3.55 0.01 0.21", "Ga 37 (4 O) 3.57 -0.19 -0.04", "O 82 (InGaZn) 3.62 -0.66 -0.40", "O 94 (InGaZn) 3.69 -0.30 0.01", "Zn 71 (4 O) 3.75 -0.25 0.06", "Ga 23 (4 O) 3.82 -0.11 -0.21", "In 10 (6 O, was 5 O) 3.84 0.36 0.15", "O 167 (InGaZn2) 3.90 0.04 -0.09", "O 103 (InGa2) 3.93 -0.59 -0.18"]}, "initial-state_shifts_in_r²SCAN_of_the_cell's_101_O": {"mean_change_from_the_perfect_film_of_the_13_within_4_Å_eV": -0.06, "greatest_eV": {"here": 0.93, "at_the_same_sites_in_the_perfect_film": 0.8}, "number_over_+0.8_eV": {"here": 1, "at_the_same_sites_in_the_perfect_film": 0}}, "mean_seconds_for_one_hole_on_16_vCPUs,_with_the_last_two_starting_from_r²SCAN's_orbitals": {"the start in PBEsol": 249, "r²SCAN": 430, "LAK": 413, "HSE06": 2480}, "run_times": ["r²SCAN ground state, with core levels and field gradients, in VASP, 2 runs (173 to 174 atoms): 758 to 806 s each on 16 vCPUs (AMD EPYC, Intel Xeon).", "single points with a core hole in r²SCAN, then LAK, then HSE06, in VASP, 3 runs (173 atoms): 2,494 to 4,851 s each on 16 vCPUs (AMD EPYC, Intel Xeon).", "LAK ground state, with core levels and field gradients, in VASP (173 atoms): 748 s on 16 vCPUs (Intel Xeon).", "HSE06 ground state, with core levels and field gradients, in VASP (173 atoms): 2,995 s on 16 vCPUs (AMD EPYC)."]}